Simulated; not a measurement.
{"formula": "CaPd3Bi3", "space_group": "C2/m", "property": "relaxed structure and formation energy", "method": {"name": "r²SCAN", "program": "dft", "known_error": "On compounds other than oxides and halides in our tests, it missed measured formation enthalpies by 0.06 eV per atom and volumes by 1.6% on average. Its competing phases and elements may have used any of our builds. Put on one zero, their energies agreed within 0.13 meV per atom in nine of ten, but about one magnetic run in fifty ended in another state."}, "notes": ["A learned potential took the relaxation's first steps, and DFT finished it. No distortion of lower symmetry was looked for, except any that an order of spins or orbitals brings, so the crystal may be unstable against one.", "The values with spin–orbit coupling rest on a further run, with no atom moved. All the others leave it out. In our tests on four compounds of Pb, formation energies lay 0.12 eV per atom below measured enthalpies on average without the coupling, and 0.03 below with it.", "The hull is built from a list of measured and predicted phases of these elements, in the same method. Most of those were relaxed by a learned potential and then loosely by DFT, which in a few left the potential's cell as it was.", "In our tests the cohesive energies of 22 transition metals missed by 0.4 eV per atom on average, and a compound carries its elements' errors in proportion.", "Without spin–orbit coupling, which lowers free atoms of Tl, Pb, Bi and Po, the cohesive energy is too high.", "The states at the Fermi level are averaged over about 0.1 eV.", "A label such as Pd1 counts that element's sites, in the structure's order.", "The formation energy is relative to fcc Ca, fcc Pd (ferromagnetic in r²SCAN, unlike the real metal; the moments lower that metal by about 10 meV per Pd atom) and rhombohedral Bi.", "Our list of phases has no other structure of this formula, so none was compared."], "values": {"formation_energy_eV_per_atom": -0.437, "energy_above_hull_meV_per_atom": 85, "cohesive_energy_eV_per_atom": 3.47, "band_gap_eV": 0.0, "states_at_fermi_level_per_eV_per_atom": 0.36, "unenhanced_sommerfeld_coefficient_mJ_per_K2_per_mol_of_atoms": 0.86, "density_g_per_cm3": 9.96, "volume_Å3_per_atom": 23.48, "magnetic_order": "none", "formation_energy_with_spin_orbit_eV_per_atom": -0.394, "band_gap_with_spin_orbit_eV": 0.0, "states_at_fermi_level_with_spin_orbit_per_eV_per_atom": 0.36, "dimensions_of_bonding": 3, "is_polar": false, "nearest_neighbours_Å": {"Pd–Bi": 2.78, "Ca–Pd": 2.83}, "neighbours": {"Ca": "6 Pd at 2.83 to 3.21 Å and 6 Bi at 3.38 to 3.63 Å [2 more Bi at 4.21 Å]", "Pd1": "5 Bi (2 at 2.82, 2 at 2.83 and 1 at 3.07 Å), 2 Ca at 2.83 and 3.16 Å and 3 Pd (1 at 2.88 and 2 at 2.97 Å)", "Pd2": "6 Bi at 2.78 to 3.32 Å, 2 Pd at 2.97 and 3.05 Å and 2 Ca at 3.19 and 3.21 Å", "Bi1": "6 Pd (2 at 2.83, 2 at 2.85 and 2 at 3.32 Å) and 2 Ca at 3.38 Å [2 more Ca at 3.58 Å]", "Bi2": "6 Pd (2 at 2.78, 2 at 2.82 and 2 at 3.07 Å)", "Bi3": "5 Pd (2 at 2.80, 1 at 3.07 and 2 at 3.26 Å), 1 Bi at 3.21 Å and 2 Ca at 3.40 and 3.63 Å [4 more Bi at 3.61 to 3.64 Å]"}, "lowest_mixture_of_other_formulas": [{"formula": "PdBi", "space_group": "P6_3/mmc", "share_of_atoms": 0.571, "formation_energy_eV_per_atom": -0.298, "structure_is_from": "the Materials Project"}, {"formula": "CaPdBi", "space_group": "Pnma", "share_of_atoms": 0.429, "formation_energy_eV_per_atom": -0.82, "structure_is_from": "the Materials Project"}], "energy_above_that_mixture_meV_per_atom": 85}, "structure": {"cell": {"a": 9.567, "b": 10.038, "c": 6.929, "beta": 98.84}, "sites": [["Ca", "4i", 0.2296, 0, 0.0334], ["Pd", "4i", 0.4443, 0, 0.7948], ["Pd", "8j", 0.2505, 0.2694, 0.2818], ["Bi", "4g", 0, 0.2578, 0], ["Bi", "4h", 0, 0.3222, 0.5], ["Bi", "4i", 0.1683, 0, 0.5035]], "relaxed_in": "r²SCAN", "before_relaxation": {"source": "a calculated one from the Alexandria database", "space_group": "C2/m", "cell": {"a": 9.644, "b": 9.969, "c": 7.017, "beta": 97.35}, "sites": [["Ca", "4i", 0.231, 0, 0.0319], ["Pd", "4i", 0.4484, 0, 0.795], ["Pd", "8j", 0.2479, 0.2641, 0.2791], ["Bi", "4g", 0, 0.255, 0], ["Bi", "4h", 0, 0.3175, 0.5], ["Bi", "4i", 0.1742, 0, 0.5046]]}}, "notes_on_the_results": {"notes": ["No lower state came from starting with parallel spins."]}, "run_times": {"relaxation_and_ground_state": ["The learned potential PET-MAD, first guess at the structure, which DFT may not use (14 atoms): 17 s on 4 vCPUs (Intel Xeon).", "r²SCAN single point, 2 runs (14 atoms): 26 s (96 k-points, light settings) and 32 s (36 k-points, spin-polarised) on 4 vCPUs (Intel Xeon).", "r²SCAN single point, 3 runs (14 atoms): from 13 s (96 k-points, spin-polarised, light settings) to 28 s (270 k-points) on 16 vCPUs (Intel Xeon), summing to 58 s.", "r²SCAN relaxation (14 atoms, 128 k-points, 6 steps): 23 s on 16 vCPUs (Intel Xeon).", "r²SCAN single point with band energies (14 atoms, 144 k-points, bands at 186 k-points): 49 s on 16 vCPUs (Intel Xeon).", "r²SCAN single point with density of states (14 atoms, 60 k-points, 480-point k-mesh for the density of states): 13 s on 16 vCPUs (AMD EPYC).", "r²SCAN+SOC single point with density of states (14 atoms, 60 k-points, 480-point k-mesh for the density of states): 2.1 min on 16 vCPUs (Intel Xeon).", "Together these used 77 vCPU-minutes."]}}